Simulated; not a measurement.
{"formula": "La6Sb2AsTe3", "space_group": "C2/m", "property": "plasma frequency and Fermi velocity", "method": {"name": "r²SCAN+rVV10", "program": "The DFT code and BoltzTraP2 26.3.1", "known_error": "In our tests on 28 metals, its plasma frequencies missed the measured ones by 13% in the median and were mostly too high, most of all in the magnets Fe and FeSn, at 1.7 and 2.6 times the measured."}, "notes": ["BoltzTraP2 interpolated the bands from 3172 irreducible k-points. The sums over the Fermi surface are at 300 K, without spin–orbit coupling. The plasma frequency is Drude's, unscreened. All electrons are taken to have one mean free path λ, which isn't calculated. Correlations that make electrons heavier are left out."], "structure": {"cell": {"a": 19.877, "b": 4.542, "c": 9.137, "beta": 103.63}, "sites": [["La", "4i", 0.158, 0, 0.0833], ["La", "4i", 0.1679, 0, 0.5788], ["La", "4i", 0.4995, 0, 0.7702], ["Sb", "4i", 0.334, 0, 0.6674], ["As", "2a", 0, 0, 0], ["Te", "2c", 0, 0, 0.5], ["Te", "4i", 0.3308, 0, 0.1655]], "relaxed_in": "r²SCAN+rVV10", "starting_structure": "a calculated one from the Alexandria database"}, "values": {"plasma_frequency_eV": 3.05, "rms_fermi_velocity_1e5_m_per_s": 5.15, "resistivity_times_mean_free_path_1e-16_ohm_m2": 28.7, "lowest_plasma_frequency_eV": 2.81, "highest_plasma_frequency_eV": 3.25, "resistivity_times_mean_free_path_along_best_axis_1e-16_ohm_m2": 25.6, "resistivity_times_mean_free_path_along_worst_axis_1e-16_ohm_m2": 32.8}, "ground_state": {"method": "r²SCAN+rVV10", "program": "dft", "energy_above_hull_meV_per_atom": 7, "magnetic_order": "none"}, "notes_on_the_results": {"notes": ["The plasma frequency is 3.25 eV at 3° from a, 3.08 along b and 2.81 at 3° from the normal to the ab plane, with a root mean square of 3.05. On their own k-mesh, these sums have 0.45 states per eV and atom at the Fermi level.", "The resistivity times λ is 25.6 × 10⁻¹⁶ Ω m² at 2° from a, 28.6 along b and 32.8 at 2° from the normal to the ab plane, with a harmonic mean of 28.7."]}, "run_times": {"this_property": ["r²SCAN+rVV10 single point with band energies, 10 runs (12 atoms, 135 k-points): from 21 s (bands at 58 k-points) to 2.2 min (bands at 1,586 k-points) on 16 vCPUs (AMD EPYC), summing to 10 min.", "BoltzTraP2, band interpolation and Boltzmann transport, 4 runs (12 atoms, 5 bands): from 3 s (58 irreducible k-points) to 8 s (1,132 irreducible k-points) on 4 vCPUs (AMD EPYC), summing to 18 s.", "BoltzTraP2, band interpolation and Boltzmann transport (12 atoms, 5 bands, 3,172 irreducible k-points): 30 s on 32 vCPUs (AMD EPYC).", "Together these used 2.9 vCPU-hours."]}}